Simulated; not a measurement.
{"formula": "SrGeV2O8", "space_group": "C2/m", "property": "band gap under pressure", "method": {"name": "r²SCAN, from cells of slightly less and more volume with the shape and atoms relaxed, at 0 K", "program": "dft", "known_error": "In our tests of r²SCAN on nine mostly stiff crystals without moments, the gap's dE/d ln V was on average 1.0 eV from the measured one and its dE/dP 7 meV per GPa, though a soft crystal's error per GPa can be many times that."}, "notes": ["The remaining notes are on the crystal's structure and ground state.", "In our tests on thirteen oxides of pentavalent V, the gap in r²SCAN was from 13% narrower than the measured one to 30% wider, and more often wider."], "caution": "Some of these results are doubtful; see the notes after them.", "values": {"gap_slope_with_pressure_meV_per_GPa": 27.7, "gap_slope_with_log_volume_eV": -1.58, "least_direct_gap_slope_with_log_volume_eV": -0.39, "hydrostatic_bulk_modulus_GPa": 56.9}, "structure": {"cell": {"a": 8.369, "b": 5.515, "c": 7.156, "beta": 92.83}, "sites": [["Sr", "2a", 0, 0, 0], ["Ge", "2c", 0, 0, 0.5], ["V", "4i", 0.3696, 0, 0.7102], ["O", "4i", 0.2214, 0, 0.5422], ["O", "4i", 0.3025, 0, 0.9228], ["O", "8j", 0.0162, 0.2351, 0.3101]], "relaxed_in": "r²SCAN", "starting_structure": "a calculated one, made by putting other elements into a structure from the Materials Project or the Crystallography Open Database and relaxing it with the learned potential PET-OMat"}, "ground_state": {"method": "r²SCAN", "program": "dft", "energy_above_hull_meV_per_atom": 5, "band_gap_eV": 3.43, "magnetic_order": "none"}, "notes_on_the_results": {"notes": ["With 2% less and more volume (steps of 0.02 in ln V), and the shape and atoms relaxed, the pressure changes by +1.15 and −1.12 GPa, which is a bulk modulus of 56.9 GPa. Each 1% of volume changes a by 0.61%, b by 0.07% and c by 0.29%, and the angles too.", "The r²SCAN gap changes by +31 meV when squeezed and by −32 meV when stretched, so dE/d ln V is −1.58 eV and dE/dP is 27.7 meV per GPa.", "The least direct gap changes by +7 meV when squeezed and by −9 meV when stretched, so its dE/d ln V is −0.39 eV and its dE/dP is 6.9 meV per GPa.", "A slope of under 1 eV in the volume is within the method's error, so even its sign is unsure.", "The remaining notes are on the crystal's structure and ground state.", "The crystal lies 5 meV per atom above another structure of this formula, one built by analogy with a form of SrGeP₂O₈, in space group C2/c."]}, "run_times": {"this_property": ["r²SCAN relaxation in a fixed cell, 7 runs (12 atoms, 240 k-points): from 9 s (1 step) to 22 s (6 steps) on 16 vCPUs, summing to 1.8 min.", "r²SCAN single point with band energies, 3 runs (12 atoms, 64 k-points): from 11 s (bands at 44 k-points) to 12 s (bands at 54 k-points) on 4 vCPUs (AMD EPYC), summing to 34 s.", "Together these used 31 vCPU-minutes."]}}